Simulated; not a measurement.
{"series": "Core levels of Si(100)", "what_changes": "how the surface is ended", "about": "These values are gathered from the members' own records, and the series may have further members that aren't given here. A pair of members is compared in the methods that have both. The methods disagree on it if two put it in opposite orders, each by more than any stated margin, and it's otherwise too close to tell if one is within that margin. Signs are counted likewise. A percentage is null where the mean size is within the margin. Agreement between methods doesn't show that they're right.", "quantities": [{"quantity": "shift from the substrate's own line, of a top atom of the substrate's cation, metal or semiconductor, in eV", "methods_and_checks": ["Plane-wave PAW DFT in VASP 6.6.1, as the difference of total energies with and without a core hole, corrected on a surface for the hole's periodic images. Each functional takes the same structure, which r²SCAN+rVV10 in our DFT code relaxed, mostly from a learned potential's proposal. Each element's binding energies are tied to one measured line, so the functionals' agreement on their size shows little, and it's their changes between members that test them. The runs have a frozen core, and on our test molecules r²SCAN's 2p shifts of Al, Si, P and S were on average 6 to 7% larger than all-electron PySCF's, by up to 0.6 eV, and some metals' were off by as large a share or more. A small shift whose initial- and final-state parts nearly cancel can be off by a larger one. A member with unlike atoms of an element gives the sort that its note names. Unless the quantity names an element, that atom can be of another element from one member to the next, as the one that binds comes first. Outside metals each face has its own zero, its vacuum level, so a change of binding energy between faces includes that of their potentials, and spectra wouldn't show it as it stands. Members can differ in their site and coverage, and their own records have the known errors."], "members": [{"member": "bare Si(100), with buckled dimers (p(2×2))", "note": "2p3/2 of Si bonded to 3 Si; only the highest 4 of the 8 such atoms", "r²SCAN": -0.51, "HSE06": -0.48, "PBEsol": -0.43}, {"member": "Si(100)-(2×1), with one Br on each dimer atom", "note": "2p3/2 of Si bonded to Br and 3 Si; its sort is unchecked against measurements", "r²SCAN": 0.76, "HSE06": 0.77, "PBEsol": 0.7}, {"member": "Si(100)-(2×1), with one Cl on each dimer atom", "note": "2p3/2 of Si bonded to Cl and 3 Si", "r²SCAN": 0.87, "HSE06": 0.87, "PBEsol": 0.79}, {"member": "Si(100)-(2×1), with one F on each dimer atom", "note": "2p3/2 of Si bonded to F and 3 Si", "r²SCAN": 1.1, "HSE06": 1.09, "PBEsol": 0.99}, {"member": "Si(100)-(2×1), with one H on each dimer atom", "note": "2p3/2 of Si bonded to H and 3 Si", "r²SCAN": 0.27, "HSE06": 0.27, "PBEsol": 0.22}, {"member": "Si(100)-(2×1), with one NH₂ and one H on each dimer, and every NH₂ on the same side of the row", "note": "2p3/2 of Si bonded to N and 3 Si", "r²SCAN": 0.69, "HSE06": 0.68, "PBEsol": 0.62}, {"member": "Si(100)-(2×1), with one OH and one H on each dimer, and every OH on the same side of the row", "note": "2p3/2 of Si bonded to O and 3 Si", "r²SCAN": 0.98, "HSE06": 0.97, "PBEsol": 0.88}], "agreement": {"margin": 0.1, "all methods": {"on_each_member's_sign": {"agree": 7, "disagree": 0}, "on_each_pair's_order": {"agree": 18, "disagree": 0, "too_close_to_tell": 3}}, "HSE06 against r²SCAN": {"on_each_member's_sign": {"agree": 7, "disagree": 0}, "on_each_pair's_order": {"agree": 18, "disagree": 0, "too_close_to_tell": 3}, "mean_difference": 0.00143, "mean_absolute_difference_as_percent_of_the_mean_size": 1.4, "mean_absolute_difference_in_changes_between_members_as_percent_of_their_mean_size": 2.6}, "PBEsol against r²SCAN": {"on_each_member's_sign": {"agree": 7, "disagree": 0}, "on_each_pair's_order": {"agree": 18, "disagree": 0, "too_close_to_tell": 3}, "mean_difference": -0.0557, "mean_absolute_difference_as_percent_of_the_mean_size": 10.6, "mean_absolute_difference_in_changes_between_members_as_percent_of_their_mean_size": 10.7}}}]}